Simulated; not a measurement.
{"formula": "CsK2CrO4", "space_group": "I-42m", "property": "magnetic ground state among collinear orders", "method": {"name": "r²SCAN+U (U = 1 eV on Cr)", "program": "dft", "known_error": "On oxides and halides with a U in our tests, it told rightly whether a magnet has a net moment or is an antiferromagnet in 158 of 184, missed measured ordered moments by 0.3 μB on average, and gave an order to 10 of 11 that really have none. Its competing phases and elements may have used any of our builds. Put on one zero, their energies agreed within 0.13 meV per atom in nine of ten, but about one magnetic run in fifty ended in another state."}, "notes": ["The moments are spins alone, and a site's is that within a sphere whose radius is about 0.4 of its atom's shortest bond."], "caution": "Some of these results are doubtful; see the notes after them.", "values": {"magnetic_order": "ferromagnetic", "kind_of_order_is_decided_in_this_method": false, "net_moment_μB_per_formula_unit": 1.0, "magnetisation_T": 0.074, "site_moments_μB": {"Cr": 0.78}, "list_of_orders": [{"order": "spins opposed in half of the Cr–Cr pairs at 5.94 Å and half at 6.40 Å", "energy_meV_per_magnetic_atom": -0.1}, {"order": "spins opposed in all of the Cr–Cr pairs at 5.94 Å and none at 6.40 Å", "energy_meV_per_magnetic_atom": -0.1}, {"order": "parallel spins", "energy_meV_per_magnetic_atom": 0}, {"order": "spins opposed in half of the Cr–Cr pairs at 5.94 Å and all at 6.40 Å", "energy_meV_per_magnetic_atom": 0.0}]}, "structure": {"cell": {"a": 6.396, "c": 7.712}, "sites": [["Cs", "2a", 0, 0, 0], ["K", "4d", 0, 0.5, 0.25], ["Cr", "2b", 0, 0, 0.5], ["O", "8i", 0.1585, 0.1585, 0.38]], "relaxed_in": "r²SCAN+U (U = 1 eV on Cr)", "starting_structure": "a calculated one, made by putting other elements into a structure from the Materials Project or the Crystallography Open Database and relaxing it with the learned potential PET-OMat"}, "ground_state": {"method": "r²SCAN+U", "program": "dft", "energy_above_hull_meV_per_atom": 29}, "notes_on_the_results": {"notes": ["By their coarse meshes of k-points, the list's energies can be several meV off.", "The lowest orders that were compared lie within 1 meV per magnetic atom of each other, so in this method the crystal would order only below about 10 K, if at all, unless other pairs of spins couple more strongly.", "The magnetic order is undecided, since the lowest states are too close to rank with confidence. One of them has opposed spins and no net moment, and the values are for another.", "No state is clearly lower than this one, of those found from five collinear starts. The list's distances and energies, per Cr, are from rougher runs with fewer k-points, on the structure relaxed from parallel spins. With the full k-points, and relaxed only where that promised a gain, the best other state lies 0.1 meV per Cr lower. That is so slight that parallel spins are shown by convention. The gap depends on the order: in r²SCAN+U and on the same k-points, another state, with opposed spins and no net moment, has a gap that is 0.17 eV wider. The list leaves out the state without moments, which lies at +639.", "The electrons with a U may settle in several states, and this is the lowest that a search found in this cell.", "In our tests on oxides of tetravalent or pentavalent Cr, so narrow a gap in r²SCAN with a U was typically a quarter of HSE06's. So it may be several times too narrow, though the only one that we could set against measurement was too wide."]}}